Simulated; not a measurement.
{"formula": "La3Cu2Sn4", "space_group": "C2/m", "property": "optical response and colour of a metal", "method": {"name": "r²SCAN", "program": "dft", "known_error": "In our tests on 21 metals, its reflectance near 633 nm missed the measured one by 4 percentage points in the median, but by 19 to 28 in copper, TiN and AuAl₂, and in an earlier test by 38 in VN."}, "notes": ["The spectrum is that of independent particles, without local fields or spin–orbit coupling. The free electrons' damping isn't calculated, but taken as 0.1 eV. The transitions between bands are smeared by 0.1 eV, and their lifetimes, which would smooth peaks and dips, are left out.", "A reflectance is a flat surface's at normal incidence, and the colour is that of its mirror reflection in daylight. They and ε are means over polarisations. The film is free-standing and has that mean ε, and the sunlight is AM1.5G. The sphere is far smaller than the wavelength, and a value for a range is a mean over photon energy.", "r²SCAN puts the filled d bands of Cu too high, so any transitions from them begin too low, in a true metal by some tenths of an eV. r²SCAN misplaces the f levels of La, so the transitions from or to them are unreliable.", "The lowest plasmon is taken as the first energy at which ε₁ rises through zero with an ε₂ under 2, or under 5 if that zero is sharp. The strongest peak of energy loss can lie far higher. Over 8 eV ε₁ often grazes zero, so the plasmon can be many eV wide, and another zero could have counted. Its energy hasn't been tested against measurement."], "values": {"unscreened_plasma_energy_of_free_electrons_eV": 2.53, "least_unscreened_plasma_energy_over_polarisations_eV": 1.65, "polarisation_of_plasmon_and_onset": "in the direction in which the crystal conducts best", "lowest_plasmon_eV": 12.68, "interband_onset_eV": null, "reflectance_percent": {"450 nm": 44, "550 nm": 44, "633 nm": 48, "650 nm": 49}, "permittivity_at_633_nm": {"ε1": 2.3, "ε2": 15}, "interband_ε2": {"0.5 eV": 24, "0.75 eV": 19, "1 eV": 25, "1.25 eV": 28, "1.5 eV": 24, "2 eV": 15, "3 eV": 14, "5 eV": 9.4}, "colour_CIELAB": {"L*": 73, "a*": 2, "b*": 0, "C*": 2}, "sunlight_absorbed_by_an_opaque_piece_percent": 50, "daylight_through_a_10_nm_film_percent": 30, "width_of_hyperbolic_range_eV": 0.0, "absorption_of_a_small_sphere_in_water_um2_per_um3": {"400 to 700 nm": 15, "700 to 1350 nm": 5.1}, "mean_interband_ε2_from_800_to_2500_nm": 24}, "structure": {"cell": {"a": 11.923, "b": 4.586, "c": 8.995, "beta": 101.89}, "sites": [["La", "2a", 0, 0, 0], ["La", "4i", 0.3422, 0, 0.3342], ["Cu", "4i", 0.3959, 0, 0.7154], ["Sn", "4i", 0.068, 0, 0.3845], ["Sn", "4i", 0.2879, 0, 0.9292]], "relaxed_in": "r²SCAN", "starting_structure": "a calculated one from the Alexandria database"}, "ground_state": {"method": "r²SCAN", "program": "dft", "energy_above_hull_meV_per_atom": 0, "magnetic_order": "none"}, "notes_on_the_results": {"notes": ["The free electrons' plasma energy is 2.53 eV (2.9 at 37° from a, 2.8 along b and 1.6 at 49° from c). The plasmon is given for light polarised in the direction in which the crystal conducts best. That polarisation's ε₁ first rises through zero at 0.61 eV, but with an ε₂ of 23 that is too damped to count as a plasmon. The lowest zero that is sharp, or has little loss, is the plasmon at 12.68 eV.", "Up to 8 eV, the mean ε₂ of the transitions between bands has a local peak of 28 at 1.2 eV. For light polarised in the direction in which the crystal conducts best, the ε₂ of the transitions between bands is already over 1 at 0.3 eV, the lowest energy that is looked at, so no onset is given. A clear window, in which it stays under 1 just above the plasmon, is looked for only where the plasmon lies under 5 eV.", "At 633 nm, by axis, ε is −2.7 + 17i at 31° from c, 3.5 + 14i along b and 6.0 + 15i at 43° from a. Depending on the polarisation, the reflectance runs from 44 to 54%, a contrast of 10 points.", "The absorption of a small sphere of it in water has no strong, clear peak between 0.5 and 5 eV, but rises to 56 μm² per μm³ by 5 eV. The sphere's plasmon needs ε₁ near −3.5 and a small ε₂.", "From 3.10 eV to 4.36 eV, ε₁ is negative for one polarisation and positive for another, and that is the widest of several such stretches. But to count as hyperbolic it has to be larger in size than ε₂ in both, and no such range is 0.05 eV wide. Within that stretch it comes nearest at 4.12 eV, where ε is −1.3 + 10i at 23° from c and 1.4 + 11i at 35° from a."]}, "run_times": {"this_property": ["r²SCAN single point with independent-particle optics (9 atoms, 240 k-points, 168 bands, k·p interpolation between the k-points): 3.4 min on 4 vCPUs (AMD EPYC)."]}}